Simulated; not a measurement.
{"formula": "Li2AgLaCl6", "space_group": "R3", "property": "refractive index and optical absorption", "method": {"name": "r²SCAN by independent particles, moved to HSE06's gap, without excitons, local fields, phonons or spin–orbit coupling", "program": "dft", "known_error": "In our tests on 54 crystals with direct gaps over 1.2 eV, it missed the refractive index measured below the gap by 3% on average, while Abbe numbers were about a quarter too high, and absorption near the edge was often only half the measured."}, "notes": ["r²SCAN misplaces the f levels of La, so the transitions from or to them are unreliable.", "The onsets rest on HSE06's gap, which is too narrow in such halides, and leave out excitons, which lower a real edge and so take back part of that error. In our tests on five, that gap lay from 1.5 eV under the measured edge of absorption to 0.3 above it.", "Coordinates of k are in the reciprocal axes of the conventional cell.", "The remaining notes are on the crystal's structure and ground state.", "r²SCAN puts Cu's and Ag's filled d levels too high, so such a compound's gap is typically 1 to 2 eV too narrow, and can close."], "structure": {"cell": {"a": 6.735, "c": 17.957}, "sites": [["Li", "3a", 0, 0, 0], ["Li", "3a", 0, 0, 0.4968], ["Ag", "3a", 0, 0, 0.2119], ["La", "3a", 0, 0, 0.7017], ["Cl", "9b", 0.0087, 0.3779, 0.2608], ["Cl", "9b", 0.0104, 0.6256, 0.7614]], "relaxed_in": "r²SCAN", "starting_structure": "a calculated one from the Alexandria database"}, "values": {"refractive_index_at_long_wavelengths": 1.76, "electronic_permittivity": 3.09, "refractive_index_at_589_nm": 1.78, "refractive_index_at_589_nm_by_polarisation": {"across c": 1.79, "along c": 1.77}, "birefringence_at_long_wavelengths": 0.022, "birefringence_at_589_nm": 0.023, "abbe_number": 44, "onset_of_direct_absorption_at_1_per_μm_eV": 5.57, "onset_above_band_gap_eV": 0.21, "onset_of_direct_absorption_at_10_per_μm_eV": 5.68, "direct_absorption_at_589_nm_per_μm": 0, "efficiency_of_an_ideal_solar_cell_0.5_μm_thick_by_direct_absorption_percent": 0.0}, "ground_state": {"method": "r²SCAN", "program": "dft", "energy_above_hull_meV_per_atom": 59, "magnetic_order": "none"}, "notes_on_the_results": {"notes": ["Every transition is moved up by 1.63 eV, which makes the least direct gap 5.51 eV, as in HSE06. The band gap in HSE06 is 5.35 eV, and without phonons nothing is absorbed between the two.", "The transition across r²SCAN's least direct gap, at a point near k = (0, 0, 0.68), is forbidden or nearly so: its Kane energy 2|p|²/m is under 0.01 eV. The first transition at that point whose mean Kane energy is 1 eV or more lies 2.06 eV higher.", "The polarisations' onsets lie close together: their spread, from where one reaches 1 per μm to where all do, is 0.03 eV.", "Up to 13 eV, the mean ε₂, smoothed by 0.1 eV, has peaks of 0.64 at 5.7 eV, 2.0 at 6.6 eV, 3.1 at 8.2 eV and 4.3 at 10.0 eV."]}, "run_times": {"this_property": ["HSE06 single point with band energies (10 atoms, 3×3×3 k-mesh, bands at 4 k-points): 20 s on 16 vCPUs (Intel Xeon).", "r²SCAN single point with independent-particle optics (10 atoms, 81 k-points, 95 bands, k·p interpolation between the k-points): 44 s on 4 vCPUs (Intel Xeon).", "r²SCAN single point with independent-particle optics (10 atoms, 81 k-points, 1 k-point for the optics, 35 empty bands): 24 s on 4 vCPUs (Intel Xeon).", "Together these used 9.9 vCPU-minutes."]}}